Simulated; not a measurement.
{"formula": "C10H8B2N4F4", "space_group": "C2/m", "property": "orbital make-up of the electronic states", "method": {"name": "r²SCAN+rVV10, with Löwdin's projections of the states", "program": "our DFT code", "known_error": "In our tests on 61 crystals, our DFT code and VASP agreed within 0.05 eV on a centre and 1 point on a share nine times in ten, but another choice of orbitals often changes a share by 10 to 60% of itself, and typically moves a centre by 0.1 eV, or by 0.3 for an early metal's d and 0.7 for a metal's p."}, "notes": ["Our DFT code projects the states on free atoms' orbitals, made orthogonal by Löwdin's method, and our own script averages over energy, so counts and shares are approximate.", "A shell's centre is the mean energy of the middle 80% of its filled states, over all its element's atoms, and its marks are the means around their 10% and 90% points. Its count includes its share of the bonds, so a formally empty shell has one too.", "Energies are from the valence-band top, and states are counted down to −12 eV. A shell may have gaps between its marks, so its centre is a mean and needn't be a level. Weight in a distant band can pull a mark far out, and the centre too.", "The shares of the highest filled and the lowest empty state are means over any states that are degenerate with them. Those within 0.3 eV can differ, since a flatter band nearby can outweigh that state.", "The rest of the states lies in shells that aren't named, such as most elements' outer s, or in no orbital, as between the atoms."], "caution": "Some of these results are doubtful; see the notes after them.", "values": {"filled_shells": {"C 2p": {"electrons_per_atom": 2.7, "centre_eV": -5.21, "lower_mark_eV": -9.8, "upper_mark_eV": -1.0}, "H 1s": {"electrons_per_atom": 0.7, "centre_eV": -6.65, "lower_mark_eV": -10.2, "upper_mark_eV": -4.5}, "B 2p": {"electrons_per_atom": 1.1, "centre_eV": -7.31, "lower_mark_eV": -10.0, "upper_mark_eV": -4.7}, "N 2p": {"electrons_per_atom": 3.3, "centre_eV": -6.04, "lower_mark_eV": -10.3, "upper_mark_eV": -1.5}, "F 2p": {"electrons_per_atom": 5.5, "centre_eV": -5.14, "lower_mark_eV": -7.8, "upper_mark_eV": -3.6}}, "shares_within_0.3_eV_of_the_valence_band_top_percent": {"C 2p": 71, "N 2p": 25, "F 2p": 3, "B 2p": 1, "the rest": 1}, "shares_within_0.3_eV_of_the_conduction_band_bottom_percent": {"C 2p": 82, "N 2p": 13, "F 2p": 1, "B 2p": 1, "the rest": 2}, "shares_of_the_highest_filled_state_percent": {"C 2p": 61, "N 2p": 35, "F 2p": 3, "the rest": 1}, "shares_of_the_lowest_empty_state_percent": {"C 2p": 84, "N 2p": 11, "B 2p": 2, "F 2p": 1, "the rest": 2}}, "structure": {"cell": {"a": 12.081, "b": 6.543, "c": 6.919, "beta": 106.14}, "sites": [["C", "4i", 0.094, 0, 0.3464], ["C", "4i", 0.2034, 0, 0.4797], ["C", "4i", 0.3116, 0, 0.442], ["C", "4i", 0.3333, 0, 0.7752], ["C", "4i", 0.3933, 0, 0.6292], ["H", "4i", 0.0842, 0, 0.186], ["H", "4i", 0.3246, 0, 0.2938], ["H", "4i", 0.3661, 0, 0.9367], ["H", "4i", 0.4858, 0, 0.6611], ["B", "4i", 0.1201, 0, 0.7804], ["N", "4i", 0.0031, 0, 0.6012], ["N", "4i", 0.2192, 0, 0.6853], ["F", "8j", 0.1195, 0.1729, 0.8965]], "relaxed_in": "r²SCAN+rVV10", "starting_structure": "a measured one from the Crystallography Open Database"}, "ground_state": {"method": "r²SCAN+rVV10", "program": "our DFT code", "energy_above_hull_meV_per_atom": 237, "magnetic_order": "none"}, "notes_on_the_results": {"notes": ["What a shell has below the lowest energy that is counted, as in the 2s bands of N, O and F, is left out, so its count can be short. That limit may run through a band here, so the marks and centres of H 1s and N 2p may depend on it.", "The remaining notes are on the crystal's structure and ground state.", "In our tests on crystals of molecules, so narrow a gap in r²SCAN+rVV10 was typically 25 to 40% narrower than HSE06's, which may itself be too narrow."]}, "run_times": {"this_property": ["Our DFT code, r²SCAN+rVV10 single point with density of states (28 atoms, 100 k-points, 900-point k-mesh for the density of states): 28 s on 16 vCPUs (AMD EPYC)."]}}